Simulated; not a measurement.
{"formula": "YIr2O6", "space_group": "P-31m", "property": "effective masses", "method": {"name": "r²SCAN without spin–orbit coupling or phonons, as the bare bands' conductivity masses, averaged over each edge's carriers at 300 K", "program": "The DFT code and BoltzTraP2 26.3.1", "known_error": "We have no test on magnets or on bands as narrow as its electrons' and holes', whose masses depend strongly on the functional, and whose real carriers often hop as small polarons."}, "notes": ["A carrier's mass is the harmonic mean over directions.", "The distance to the next band is the least at one k-point, among the states within 0.1 eV of the edge.", "The moments are held in their order, which a real crystal may have lost at 300 K. Another order, even of nearly the same energy, can halve or double a heavy mass.", "Values are capped at 50 mₑ. A heavier mass is only rough, and the interpolation's noise can make it far too light.", "The remaining notes are on the crystal's structure and ground state.", "The ground state's two gaps alone don't show whether spin–orbit coupling has inverted the bands.", "With spin–orbit coupling a gap in r²SCAN is usually too narrow, unless the bands are inverted, so it needn't be nearer the real one than the gap without.", "The magnetic orders were compared without spin–orbit coupling, which is strong on Ir, and can change which is lowest.", "r²SCAN can choose the wrong magnetic order, or give one to a crystal that really has none."], "caution": "Some of these results are doubtful; see the notes after them.", "structure": {"cell": {"a": 5.205, "c": 4.779}, "sites": [["Y", "1a", 0, 0, 0], ["Ir", "2d", "1/3", "2/3", 0.5], ["O", "6k", 0.3583, 0, 0.2785]], "relaxed_in": "r²SCAN", "starting_structure": "a calculated one from the Alexandria database"}, "values": {"electron_mass_mₑ": 6.8, "electron_masses_by_direction_mₑ": {"in the ab plane": 4.7, "along c": "over 50"}, "electron_density_of_states_mass_mₑ": 6.1, "effective_density_of_conduction_states_at_300_K_per_cm3": 3.7e+20, "distance_to_the_next_conduction_band_of_its_spin_eV": 0.07, "hole_mass_mₑ": 5.1, "hole_masses_by_direction_mₑ": {"in the ab plane": 4.2, "along c": 8.5}, "hole_density_of_states_mass_mₑ": 11, "effective_density_of_valence_states_at_300_K_per_cm3": 9.8e+20, "distance_to_the_next_valence_band_of_its_spin_eV": 0.01}, "ground_state": {"method": "r²SCAN", "program": "dft", "energy_above_hull_meV_per_atom": 70, "magnetic_order": "antiferromagnetic"}, "notes_on_the_results": {"notes": ["Spin–orbit coupling, which is left out, takes much of r²SCAN's gap, so the real masses may be far from these, and even several times lighter.", "Electrons: 4.71 mₑ in the ab plane and 71 along c, with a harmonic mean of 6.84. Their density-of-states mass, with all bands and valleys, is 6.05 mₑ. At the edge's own wavevector, the next band of its spin lies 0.22 eV higher. Among the states within 0.1 eV of the edge, that vertical distance falls to about 0.07 eV.", "The gap of these bands, 0.37 eV, is well under HSE06's, 0.81, but HSE06 can overstate the gaps of such compounds, so either may be the nearer.", "The real crystal may be a metal, without these band edges.", "The magnetic cell is twice as large as the crystal's primitive cell. That folds the bands, so the next band can be the same one, brought from another wavevector.", "The remaining notes are on the crystal's structure and ground state.", "Without a U, the gap in r²SCAN of a compound with moments on an open d shell can be several times too narrow."]}, "run_times": {"this_property": ["r²SCAN single point with band energies, 5 runs (18 atoms, 600 k-points, spin-polarised): from 18 s (bands at 1 k-point) to 45 s (bands at 320 k-points) on 16 vCPUs (AMD EPYC), summing to 2.6 min.", "BoltzTraP2, band interpolation and Boltzmann transport (18 atoms, 16 bands, 199 irreducible k-points): 8 s on 4 vCPUs (AMD EPYC).", "Together these used 43 vCPU-minutes."]}}